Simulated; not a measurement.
{"material": "amorphous SiO₂/largely crystalline HfO₂ with an oxide layer of 75% Dy and 25% Nb", "family": "dipole layers between amorphous silica and largely crystalline hafnia", "design": {"dopant": "Dy", "codopant": "Nb", "share": 25}, "added_cations_1e14_per_cm2": {"Dy": 5.44, "Nb": 1.81}, "method": "Learned potentials made this structure. NEP89 quenched the two films, and PET-MAD relaxed them, and then, with every mass set to 25 u, melted the middle of the stack at 5000 K, held it at 3200 K for 4.5 ps, cooled it to 1400 K in 9 ps and then to 100 K, and relaxed it. r²SCAN in our DFT code at 500 eV (PAW, Γ point, dipole correction) then relaxed it for up to 12 steps, towards 0.12 eV/Å. Atoms tagged 0 stayed where the potentials put them, and those tagged 2 moved as one body. The undoped stacks' and crystalline oxides' values were calculated beforehand in our DFT code, with the same PAW files. A threshold shift is the vacuum step of a blank, which is the same stack with a layer of HfO₂, less this stack's. The learned potential is poor for open 4f shells, so it melted Y in place of Dy, and only the DFT relaxation tells the two apart. There Dy is trivalent, with its 4f electrons held in the core, so their levels are left out of the gap.", "check_against_measurements": "This method missed its check: for six elements, differences between mean shifts were 0.32 V off, where 0.25 was allowed and predicting no change gives 0.44. That supports a large change's direction, and not its size. The other quantities are unchecked. Measured with Dy alone, in other stacks: about −0.25 V from a 1 nm cap, of which an unknown share reached the interface (Van Elshocht et al., Journal of Vacuum Science and Technology B 27, 209, 2009). No measured shift was compared for Nb.", "limits": "There is no silicon channel, gate metal or fixed charge, and the layer was put at the interface by hand. The potentials have no explicit long-range electrostatics. PET-MAD's energies favour large dipoles more than r²SCAN's do, so it probably exaggerates differences between layers. The slab's free faces can set its gap. The melt's height is fixed by an assumed volume for each oxide, which the added thickness mostly repeats.", "note": "This is one small glass. Its step scatters from glass to glass by 0.6 to 1.2 V, depending on the layer, so only the mean of many is a prediction. A state's shares are as our DFT code divides it among the atoms, and another division would give other shares.", "caution": "Some of these results are doubtful; see the notes after them.", "zero_of_the_shifts": "The blank only adds HfO₂ to HfO₂, which should shift nothing, yet its vacuum step lies 0.26 ± 0.05 V from that of the stack with no layer, for an unknown cause. So the zero of these shifts is unsure by about that much, and those from the blank were mostly more negative than the measured ones.", "threshold_shift_of_all_cells_V": {"mean": -0.32, "standard_error": 0.066, "cells": 128, "mean_from_the_stack_with_no_layer": -0.056}, "r2SCAN": {"vacuum_step_hafnia_less_silica_eV": -0.741, "slab_gap_eV": 3.461, "highest_filled_state_shares": {"O": 0.95, "Si": 0.0, "Hf": 0.05, "Dy": 0.0, "Nb": 0.0}, "lowest_empty_state_shares": {"O": 0.33, "Si": 0.02, "Hf": 0.0, "Dy": 0.02, "Nb": 0.63}, "threshold_shift_V": -0.007, "largest_force_left_eV_per_angstrom": 0.102, "dopants": {"Dy": {"effective_coordination_number": 5.69, "oxygen_bond_angstrom": 2.291, "share_of_its_oxygens_on_Si": 0.4, "share_of_its_oxygens_on_Hf": 0.52}, "Nb": {"effective_coordination_number": 3.61, "oxygen_bond_angstrom": 1.874, "share_of_its_oxygens_on_Si": 0.38, "share_of_its_oxygens_on_Hf": 0.25}}, "Si_O_Si_bridges": 40, "oxygens_on_one_Si": 16, "O_O_bonds": 0}, "structure_from_the_learned_potentials": {"cell_angstrom": [10.5, 10.5, 29.0], "elements": "O Si Si O Si Si O O O O O O O O Si Si O Si O O Si O Si O O O O O O O O O Si Si Si Si O Si O O O O O O O O O Si Si Si O O Si O Si Si Si O O Si O Si O O O O O O O O Si O O O O Hf O Hf Hf O O Hf O O Hf O O O O O O O O O Hf O O O O Hf Hf O Hf Hf Hf O O Hf O Hf O O Hf Hf Hf O Hf O Hf Hf O Hf O O O O O O O O O O O O Hf O O Hf O O Hf Hf O O O O O O O O Dy Dy Dy O O O Dy O Nb O Dy O O O Dy Nb", "tags": "0011110101001001111010101000011110000011100111111000010001011110000010012121122121112112222211121212122112222122222112121111111221211112222112121111111111111111111111", "positions_angstrom": [[3.792, 8.636, 7.596], [7.759, 6.128, 5.863], [9.695, 1.138, 9.36], [5.466, 8.778, 12.726], [10.457, 8.757, 8.846], [2.233, 9.327, 10.912], [2.529, 9.743, 5.667], [3.932, 4.978, 9.717], [0.84, 8.974, 7.47], [9.632, 7.365, 8.918], [9.82, 1.981, 7.998], [0.315, 0.647, 5.978], [1.022, 8.675, 10.068], [5.934, 2.507, 5.572], [5.158, 8.145, 8.337], [7.926, 7.814, 19.059], [7.799, 3.887, 11.867], [3.176, 1.142, 9.029], [6.41, 1.744, 13.222], [5.305, 6.587, 7.955], [0.341, 0.626, 11.955], [7.894, 6.068, 7.474], [3.558, 3.779, 10.732], [7.062, 10.428, 5.527], [6.648, 3.25, 9.391], [6.581, 5.103, 5.415], [7.075, 1.338, 7.725], [5.059, 8.904, 5.289], [7.426, 7.683, 5.454], [5.29, 8.441, 9.919], [3.195, 8.116, 11.445], [5.816, 1.182, 10.588], [7.973, 3.564, 10.286], [0.003, 4.905, 6.002], [1.467, 10.311, 6.752], [2.9, 5.617, 5.796], [6.392, 8.9, 7.594], [5.436, 4.038, 5.88], [7.082, 8.889, 15.004], [5.095, 6.413, 11.678], [8.708, 2.073, 10.28], [0.161, 3.307, 5.848], [8.515, 2.015, 5.676], [4.974, 3.454, 11.535], [1.545, 10.064, 12.202], [0.469, 1.023, 10.37], [2.974, 2.51, 9.884], [8.263, 4.145, 15.897], [6.06, 1.76, 8.997], [7.073, 1.446, 6.106], [10.377, 5.223, 7.601], [4.625, 1.343, 8.304], [3.629, 8.592, 5.96], [8.765, 4.846, 9.65], [6.535, 8.962, 5.956], [9.963, 1.967, 6.378], [4.356, 5.309, 8.22], [0.562, 2.026, 12.79], [9.2, 5.596, 5.281], [5.337, 1.916, 12.018], [3.114, 10.37, 10.044], [4.889, 7.996, 11.437], [9.438, 10.051, 9.008], [1.372, 5.433, 5.328], [4.016, 4.548, 5.209], [2.956, 5.472, 7.421], [5.168, 4.098, 7.495], [2.117, 0.875, 7.825], [9.356, 0.073, 12.382], [3.246, 7.139, 5.388], [9.157, 5.873, 8.454], [3.837, 1.593, 12.711], [4.28, 7.48, 23.791], [2.63, 8.722, 18.107], [0.783, 10.294, 23.746], [5.998, 0.098, 19.638], [4.078, 6.349, 19.481], [0.782, 3.674, 22.256], [4.283, 8.926, 22.269], [9.499, 2.793, 19.012], [6.034, 5.089, 21.775], [2.546, 4.969, 19.506], [7.691, 4.264, 19.998], [7.74, 9.069, 20.087], [4.281, 3.673, 22.258], [7.019, 4.983, 15.222], [7.552, 1.421, 19.991], [6.034, 10.339, 21.785], [0.781, 5.04, 23.731], [7.78, 10.294, 23.746], [7.784, 5.041, 23.731], [2.532, 5.088, 21.775], [4.33, 9.138, 20.152], [8.688, 8.224, 17.66], [2.575, 10.42, 19.568], [7.779, 2.236, 23.787], [9.197, 6.862, 19.515], [7.779, 7.481, 23.79], [8.027, 7.451, 12.701], [6.031, 6.336, 23.361], [5.807, 5.176, 19.716], [4.28, 2.234, 23.789], [0.782, 8.928, 22.272], [7.547, 2.769, 18.356], [9.045, 9.751, 16.382], [2.533, 2.559, 21.974], [9.532, 7.813, 21.98], [7.782, 8.927, 22.27], [9.531, 10.34, 21.79], [4.124, 2.377, 18.045], [6.031, 7.813, 21.978], [2.531, 10.34, 21.787], [9.531, 6.334, 23.361], [9.53, 1.092, 23.37], [2.531, 6.336, 23.361], [0.772, 9.007, 20.041], [9.689, 4.828, 19.378], [0.782, 2.236, 23.786], [9.61, 0.935, 19.798], [6.031, 1.088, 23.368], [3.105, 4.132, 17.789], [0.395, 7.966, 18.452], [2.902, 4.159, 14.408], [3.02, 7.918, 14.383], [0.864, 4.04, 20.175], [4.756, 7.089, 16.574], [6.017, 1.41, 17.944], [9.531, 2.561, 21.976], [4.286, 10.292, 23.743], [9.042, 0.442, 17.936], [4.283, 5.04, 23.732], [4.25, 3.835, 20.133], [8.753, 4.652, 17.401], [1.04, 1.127, 19.856], [4.571, 7.99, 18.36], [9.532, 5.088, 21.774], [6.03, 2.56, 21.975], [7.78, 3.675, 22.257], [2.532, 7.814, 21.979], [2.812, 0.884, 17.697], [4.939, 8.171, 14.791], [2.532, 1.091, 23.369], [4.234, 1.156, 19.779], [0.782, 7.48, 23.79], [5.968, 9.35, 18.08], [9.282, 3.832, 14.685], [8.376, 0.538, 14.896], [2.06, 1.401, 14.919], [4.532, 9.973, 15.548], [7.614, 2.673, 16.307], [4.798, 4.808, 16.028], [6.087, 1.053, 15.584], [8.699, 2.21, 13.411], [4.988, 6.058, 14.167], [6.566, 6.93, 18.972], [0.432, 9.233, 16.823], [2.41, 9.973, 16.033], [9.722, 8.703, 14.565], [2.413, 2.551, 13.606], [4.642, 2.584, 16.058], [6.823, 5.628, 12.981], [0.991, 6.075, 18.612], [5.887, 4.075, 18.05], [2.5, 4.227, 11.855], [3.165, 6.104, 13.065], [8.312, 9.06, 13.553]]}, "structure_after_r2SCAN": {"cell_angstrom": [10.5, 10.5, 29.0], "elements": "O Si Si O Si Si O O O O O O O O Si Si O Si O O Si O Si O O O O O O O O O Si Si Si Si O Si O O O O O O O O O Si Si Si O O Si O Si Si Si O O Si O Si O O O O O O O O Si O O O O Hf O Hf Hf O O Hf O O Hf O O O O O O O O O Hf O O O O Hf Hf O Hf Hf Hf O O Hf O Hf O O Hf Hf Hf O Hf O Hf Hf O Hf O O O O O O O O O O O O Hf O O Hf O O Hf Hf O O O O O O O O Dy Dy Dy O O O Dy O Nb O Dy O O O Dy Nb", "tags": "0011110101001001111010101000011110000011100111111000010001011110000010012121122121112112222211121212122112222122222112121111111221211112222112121111111111111111111111", "positions_angstrom": [[3.792, 8.636, 7.596], [7.759, 6.128, 5.863], [9.732, 1.13, 9.352], [5.511, 8.745, 12.615], [10.46, 8.751, 8.844], [2.258, 9.306, 10.879], [2.529, 9.743, 5.667], [3.912, 4.961, 9.701], [0.84, 8.974, 7.47], [9.627, 7.367, 8.913], [9.82, 1.981, 7.998], [0.315, 0.647, 5.978], [1.028, 8.659, 10.06], [5.934, 2.507, 5.572], [5.158, 8.145, 8.337], [8.178, 7.696, 18.706], [7.824, 3.849, 11.819], [3.182, 1.124, 9.021], [6.508, 1.698, 13.1], [5.305, 6.587, 7.955], [0.42, 0.658, 11.876], [7.894, 6.068, 7.474], [3.585, 3.748, 10.707], [7.062, 10.428, 5.527], [6.679, 3.239, 9.355], [6.581, 5.103, 5.415], [7.075, 1.338, 7.725], [5.059, 8.904, 5.289], [7.426, 7.683, 5.454], [5.304, 8.505, 9.883], [3.208, 8.084, 11.39], [5.859, 1.151, 10.537], [8.004, 3.534, 10.248], [0.003, 4.905, 6.002], [1.467, 10.311, 6.752], [2.9, 5.617, 5.796], [6.392, 8.9, 7.594], [5.436, 4.038, 5.88], [7.244, 8.802, 14.747], [5.129, 6.398, 11.511], [8.75, 2.06, 10.269], [0.161, 3.307, 5.848], [8.515, 2.015, 5.676], [5.024, 3.434, 11.469], [1.603, 10.079, 12.162], [0.558, 1.049, 10.291], [2.986, 2.485, 9.876], [8.49, 4.228, 15.558], [6.066, 1.753, 8.978], [7.073, 1.446, 6.106], [10.377, 5.223, 7.601], [4.625, 1.343, 8.304], [3.629, 8.592, 5.96], [8.774, 4.843, 9.64], [6.535, 8.962, 5.956], [9.963, 1.967, 6.378], [4.356, 5.309, 8.22], [0.626, 2.033, 12.732], [9.2, 5.596, 5.281], [5.391, 1.897, 11.956], [3.142, 10.337, 10.008], [4.898, 7.973, 11.356], [9.452, 10.047, 9.016], [1.372, 5.433, 5.328], [4.016, 4.548, 5.209], [2.956, 5.472, 7.421], [5.168, 4.098, 7.495], [2.117, 0.875, 7.825], [9.424, 0.091, 12.186], [3.246, 7.139, 5.388], [9.157, 5.873, 8.454], [3.903, 1.571, 12.646], [4.539, 7.378, 23.4], [2.856, 8.62, 17.753], [1.042, 10.192, 23.356], [6.266, 0.019, 19.262], [4.334, 6.246, 19.153], [1.041, 3.572, 21.866], [4.542, 8.824, 21.878], [9.774, 2.706, 18.592], [6.293, 4.987, 21.384], [2.8, 4.881, 19.143], [7.948, 4.148, 19.615], [8.008, 8.972, 19.706], [4.54, 3.571, 21.868], [7.206, 5.03, 14.927], [7.81, 1.359, 19.605], [6.293, 10.237, 21.394], [1.04, 4.938, 23.341], [8.039, 10.192, 23.355], [8.043, 4.939, 23.341], [2.791, 4.986, 21.385], [4.579, 9.062, 19.786], [8.89, 8.077, 17.287], [2.809, 10.337, 19.2], [8.039, 2.134, 23.396], [9.465, 6.767, 19.156], [8.039, 7.379, 23.399], [8.092, 7.481, 12.344], [6.29, 6.234, 22.971], [6.068, 5.062, 19.335], [4.539, 2.132, 23.399], [1.041, 8.826, 21.881], [7.833, 2.686, 17.933], [9.233, 9.611, 16.068], [2.792, 2.457, 21.583], [9.791, 7.711, 21.589], [8.041, 8.825, 21.88], [9.79, 10.238, 21.399], [4.361, 2.28, 17.703], [6.29, 7.711, 21.588], [2.79, 10.238, 21.396], [9.79, 6.232, 22.971], [9.789, 0.99, 22.98], [2.79, 6.234, 22.971], [1.011, 8.915, 19.659], [9.952, 4.727, 19.035], [1.041, 2.134, 23.395], [9.858, 0.856, 19.44], [6.29, 0.986, 22.978], [3.357, 4.043, 17.432], [0.642, 7.851, 18.091], [2.983, 4.17, 14.358], [3.16, 7.909, 14.317], [1.13, 3.928, 19.793], [5.006, 6.944, 16.336], [6.287, 1.337, 17.564], [9.79, 2.459, 21.585], [4.545, 10.19, 23.352], [9.242, 0.345, 17.584], [4.542, 4.938, 23.341], [4.508, 3.724, 19.737], [8.96, 4.633, 17.08], [1.283, 1.04, 19.51], [4.796, 7.906, 18.068], [9.792, 4.986, 21.383], [6.289, 2.458, 21.584], [8.04, 3.573, 21.866], [2.791, 7.712, 21.588], [3.046, 0.79, 17.369], [5.141, 8.097, 14.638], [2.791, 0.989, 22.978], [4.502, 1.059, 19.416], [1.041, 7.378, 23.4], [6.209, 9.257, 17.718], [9.554, 4.005, 14.374], [8.528, 0.419, 14.637], [2.118, 1.368, 14.799], [4.72, 9.894, 15.335], [7.899, 2.677, 15.822], [4.984, 4.711, 15.757], [6.276, 0.914, 15.312], [8.786, 2.253, 13.363], [5.07, 6.005, 13.942], [6.813, 6.832, 18.655], [0.629, 9.114, 16.475], [2.583, 9.852, 15.695], [9.885, 8.603, 14.191], [2.501, 2.568, 13.55], [4.838, 2.481, 15.708], [6.908, 5.667, 12.741], [1.261, 5.975, 18.246], [6.148, 3.973, 17.663], [2.537, 4.17, 11.84], [3.178, 6.085, 13.017], [8.446, 9.039, 13.254]]}, "notes_on_the_results": {"known_limit": "Where our DFT code holds a lanthanide's 4f shell in the core, it uses pslibrary's PAW files with an added f projector. That projector was set by agreement with VASP, so a repeat in VASP isn't wholly independent. "}, "run_times": ["melt and quench of 2 cells with the learned potential PET-MAD, 64 runs (166 atoms): 2,020 to 5,031 s each on 4 vCPUs (AMD EPYC, Intel Xeon).", "r²SCAN relaxation in our DFT code, 128 runs (166 atoms): 117 to 952 s each on 16 vCPUs (AMD EPYC, Intel Xeon).", "HSE06 single point in our DFT code, 4 runs (166 atoms): 514 to 1,185 s each on 16 vCPUs (AMD EPYC, Intel Xeon)."]}